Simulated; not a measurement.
{"formula": "ZrPd3", "space_group": "P6_3/mmc", "property": "relaxed structure and ground state", "method": {"name": "B3LYP", "program": "dft", "in_general": "The crystal is relaxed with density functional theory in a plane-wave PAW code, using B3LYP, a hybrid functional that was fitted to molecules, with a fifth of exact exchange, with spin. DFT starts from a learned potential's guess (PET-MAD or PET-OMat) where that lies near the starting structure, and from the starting structure too where the guess goes far. A few collinear magnetic orders are tried wherever a moment survives, and the relaxation keeps the starting symmetry unless such an order lowers it. All this is at 0 K, for perfectly ordered crystals, without zero-point energy, spin–orbit coupling, a Hubbard U or long-range dispersion forces. Here r²SCAN relaxes each crystal first and searches its magnetic orders. B3LYP then relaxes it again on a coarser k-mesh, and its energy is corrected to the usual mesh by the change that r²SCAN shows between the two. In HSE06, where we tested it, that leaves an error of about 2 meV per atom in an insulator, and up to 20 in a metal. Where both functionals give a crystal no moments and a gap of over 0.15 eV, and r²SCAN shows that the coarser mesh displaces its structure, that is corrected in the same way."}, "notes": ["B3LYP began from r²SCAN's result, and ran on a coarser k-mesh. Its energy is corrected to the usual mesh by the change that r²SCAN shows between the two, which in a metal leaves it uncertain by 5 to 20 meV per atom."], "values": {"volume_Å3_per_atom": 16.67, "density_g_per_cm3": 10.22, "formation_energy_eV_per_atom": -0.951, "band_gap_eV": 0.0, "magnetic_order": "none"}, "structure": {"cell": {"a": 5.714, "c": 9.432}, "sites": [["Zr", "2a", 0, 0, 0], ["Zr", "2c", "1/3", "2/3", 0.25], ["Pd", "6g", 0.5, 0, 0], ["Pd", "6h", 0.8314, 0.6628, 0.25]], "relaxed_in": "B3LYP", "starting_structure": "a measured one from the Crystallography Open Database", "before_relaxation": {"space_group": "P6_3/mmc", "cell": {"a": 5.612, "c": 9.235}, "sites": [["Zr", "2a", 0, 0, 0], ["Zr", "2c", "1/3", "2/3", 0.25], ["Pd", "6g", 0.5, 0, 0], ["Pd", "6h", 0.833, 0.666, 0.25]]}}, "measured": ["Measured at an unlisted temperature: a = 5.612 Å and c = 9.235 Å (Transactions of the Metallurgical Society of AIME 215, 976, 1959; COD 1523504). The relaxed volume is 5.9% larger. In the measured cell, the relaxed fractional coordinates put every atom within 0.02 Å of its measured place."], "notes_on_the_results": {"notes": ["Relaxed ZrPd₃: space group P6_3/mmc, 16 atoms in the primitive cell, 16.67 Å³ per atom, 10.22 g/cm³", "Neighbours: Zr1 has 12 Pd (6 at 2.86 and 6 at 2.89 Å) [cuboctahedron]. Zr2 has 12 Pd (6 at 2.86 and 6 at 2.88 Å) [anticuboctahedron]. Pd1 has 4 Zr (2 at 2.86 and 2 at 2.88 Å) and 8 Pd (4 at 2.86 and 4 at 2.87 Å) [cuboctahedron]. Pd2 has 8 Pd (2 at 2.82, 4 at 2.87 and 2 at 2.89 Å) and 4 Zr (2 at 2.86 and 2 at 2.89 Å) [anticuboctahedron].", "Formation energy: −0.951 eV per atom, from hcp Zr (space group P6_3/mmc) and fcc Pd (space group Fm-3m, ferromagnetic in the lowest state that our search found in B3LYP, unlike the real metal).", "Magnetism: no moments. No lower state with moments came from a search in r²SCAN, or from a start with high spins in B3LYP.", "r²SCAN had relaxed the crystal to 16.00 Å³ per atom.", "Band gap (B3LYP): none, so it is a metal."]}, "run_times": {"this_calculation": ["r²SCAN single point, 7 runs (16 atoms): from 11 s (75 k-points) to 33 s (486 k-points) on 4 vCPUs, summing to 2.4 min.", "r²SCAN relaxation (16 atoms, 196 k-points, 5 steps): 11 s on 16 vCPUs (AMD EPYC).", "B3LYP single point (16 atoms, 75 k-points): 82 s on 16 vCPUs (AMD EPYC).", "B3LYP single point, 2 runs (16 atoms, 75 k-points, spin-polarised): 1.8 to 3.1 min each on 32 vCPUs (AMD EPYC).", "B3LYP relaxation (16 atoms, 75 k-points, 6 steps): 14 min on 16 vCPUs (Intel Xeon).", "Together these used 7.0 vCPU-hours."]}}